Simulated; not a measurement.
{"formula": "Bi2Sn3Te6", "space_group": "R3m", "property": "orbital make-up of the electronic states", "method": {"name": "r²SCAN+rVV10, with Löwdin's projections of the states", "program": "our DFT code", "known_error": "In our tests on 61 crystals, our DFT code and VASP agreed within 0.05 eV on a centre and 1 point on a share nine times in ten, but another choice of orbitals often changes a share by 10 to 60% of itself, and typically moves a centre by 0.1 eV, or by 0.3 for an early metal's d and 0.7 for a metal's p."}, "notes": ["Our DFT code projects the states on free atoms' orbitals, made orthogonal by Löwdin's method, and our own script averages over energy, so counts and shares are approximate.", "A shell's centre is the mean energy of the middle 80% of its filled states, over all its element's atoms, and its marks are the means around their 10% and 90% points. Its count includes its share of the bonds, so a formally empty shell has one too.", "Energies are from the Fermi level, and states are counted down to −17 eV. A shell may have gaps between its marks, so its centre is a mean and needn't be a level. Weight in a distant band can pull a mark far out, and the centre too.", "Densities of states are of both spins, and are converged to about 5%, except beside narrow peaks and in dips. Those at the Fermi level are averaged over about 0.1 eV, so beside a steep edge they take in its tail.", "The rest of the states lies in shells that aren't named, such as most elements' outer s, or in no orbital, as between the atoms.", "These states are calculated without spin–orbit coupling, which would split Bi 6p, Sn 5p and Te 5p."], "caution": "The crystal's structure or ground state is in some doubt; see the notes after the results.", "structure": {"cell": {"a": 4.404, "c": 66.009}, "sites": [["Bi", "3a", 0, 0, 0], ["Bi", "3a", 0, 0, 0.2721], ["Sn", "3a", 0, 0, 0.4535], ["Sn", "3a", 0, 0, 0.5444], ["Sn", "3a", 0, 0, 0.7275], ["Te", "3a", 0, 0, 0.0846], ["Te", "3a", 0, 0, 0.188], ["Te", "3a", 0, 0, 0.3598], ["Te", "3a", 0, 0, 0.6365], ["Te", "3a", 0, 0, 0.8101], ["Te", "3a", 0, 0, 0.9128]], "relaxed_in": "r²SCAN+rVV10", "starting_structure": "a calculated one from the Alexandria database"}, "values": {"filled_shells": {"Bi 6s": {"electrons_per_atom": 2.0, "centre_eV": -11.72, "lower_mark_eV": -13.8, "upper_mark_eV": -5.8}, "Bi 6p": {"electrons_per_atom": 2.7, "centre_eV": null, "lower_mark_eV": null, "upper_mark_eV": -1.8}, "Sn 5s": {"electrons_per_atom": 1.8, "centre_eV": -6.54, "lower_mark_eV": -9.9, "upper_mark_eV": -1.3}, "Sn 5p": {"electrons_per_atom": 2.1, "centre_eV": null, "lower_mark_eV": null, "upper_mark_eV": -1.2}, "Te 5s": {"electrons_per_atom": 1.8, "centre_eV": -11.66, "lower_mark_eV": -13.1, "upper_mark_eV": -7.7}, "Te 5p": {"electrons_per_atom": 4.3, "centre_eV": -3.21, "lower_mark_eV": -6.2, "upper_mark_eV": -1.4}}, "states_at_the_fermi_level_per_eV_per_atom": 0.1, "mean_states_per_eV_per_atom_in_ranges_from_the_fermi_level": {"−1.5 to 0 eV": 0.3, "−0.3 to 0 eV": 0.1, "0 to 0.3 eV": 0.19, "0 to 1.5 eV": 0.46}, "shares_at_the_fermi_level_percent": {"Bi 6p": 44, "Te 5p": 30, "Sn 5p": 11, "Sn 5s": 6, "Te 5s": 6, "the rest": 3}, "states_at_the_fermi_level_per_eV_per_atom_of_its_element": {"Bi 6s": 0.001, "Bi 6p": 0.25, "Sn 5s": 0.022, "Sn 5p": 0.04, "Te 5s": 0.011, "Te 5p": 0.058}}, "ground_state": {"method": "r²SCAN+rVV10", "program": "our DFT code", "energy_above_hull_meV_per_atom": 30, "magnetic_order": "none"}, "notes_on_the_results": {"notes": ["Part of Bi 6p lies far down, among the s bands, which pull its lower mark down to −9.6 eV, and can pull its centre too, which comes out at −4.33 eV, so neither is given as a value.", "Part of Sn 5p lies far down, among the s bands, which pull its lower mark down to −10.6 eV, and can pull its centre too, which comes out at −3.77 eV, so neither is given as a value.", "Within 1.5 eV of the Fermi level the density of states, per eV and atom and averaged over about 0.1 eV, is highest (0.86) at +0.55 eV. It stays above half of that from +0.33 to +0.97 eV. Within 1.5 eV of the Fermi level it is lowest (0.095) at −0.05 eV.", "The remaining notes are on the crystal's structure and ground state.", "Another structure of this formula, one built by analogy with a form of Pb₃Bi₂Te₆, in space group R-3m, lies 27 meV per atom below the crystal.", "The ground state's bands, in r²SCAN+rVV10, touch or overlap only slightly, and that functional can close a real gap."]}, "run_times": {"this_property": ["Our DFT code, r²SCAN+rVV10 single point with density of states (11 atoms, 9×9×9 k-mesh, 17×17×17 k-mesh for the density of states): 3.6 min on 16 vCPUs (AMD EPYC)."]}}